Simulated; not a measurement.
{"formula": "Sr3CaPt", "space_group": "C2/c", "property": "electric field gradients and quadrupole couplings", "method": {"name": "r²SCAN+rVV10", "program": "dft", "known_error": "These runs use's own PAW data, which differ from the ground state's."}, "notes": ["The gradients are for atoms at rest. Vzz is the tensor's principal value of largest size. A coupling is the size of eQVzz/h, for the isotope's tabulated quadrupole moment Q (Stone, IAEA, INDC(NDS)-0833, 2021). A site's number counts its element's sites in the structure's order.", "Spin–orbit coupling is left out, which can move the gradients at and beside Pt. In our tests it moved some heavy elements' by next to nothing, and Bi's in Bi₂Se₃ by over half."], "caution": "Some of these results are doubtful; see the notes after them.", "structure": {"cell": {"a": 14.49, "b": 8.485, "c": 14.483, "beta": 107.08}, "sites": [["Sr", "8f", 0.1233, 0.2409, 0.1263], ["Sr", "8f", 0.1244, 0.4897, 0.8763], ["Sr", "8f", 0.1266, 0.252, 0.624], ["Ca", "8f", 0.1259, 0.0269, 0.8741], ["Pt", "4c", 0.25, 0.25, 0], ["Pt", "4e", 0, 0.7556, 0.25]], "relaxed_in": "r²SCAN+rVV10", "starting_structure": "a calculated one from the Alexandria database"}, "values": {"sites": {"Sr1": {"Vzz_1e21_V_per_m2": -3.54, "asymmetry": 0.18, "isotope": "87Sr", "quadrupole_coupling_size_MHz": 26.1, "highest_NQR_line_MHz": 4.34}, "Sr2": {"Vzz_1e21_V_per_m2": 3.57, "asymmetry": 0.43, "isotope": "87Sr", "quadrupole_coupling_size_MHz": 26.3, "highest_NQR_line_MHz": 4.32}, "Sr3": {"Vzz_1e21_V_per_m2": -3.51, "asymmetry": 0.18, "isotope": "87Sr", "quadrupole_coupling_size_MHz": 25.9, "highest_NQR_line_MHz": 4.3}, "Ca": {"Vzz_1e21_V_per_m2": 1.92, "asymmetry": 0.7, "isotope": "43Ca", "quadrupole_coupling_size_MHz": 1.89, "highest_NQR_line_MHz": 0.385}, "Pt1": {"Vzz_1e21_V_per_m2": -6.09, "asymmetry": 0.27, "Vzz_axis": "at 28° to its shortest bond (to Ca)"}, "Pt2": {"Vzz_1e21_V_per_m2": -5.4, "asymmetry": 0.53, "Vzz_axis": "along b"}}}, "ground_state": {"method": "r²SCAN+rVV10", "program": "dft", "energy_above_hull_meV_per_atom": 38, "magnetic_order": null}, "notes_on_the_results": {"notes": ["By Löwdin's projections in the DFT code, Pt1's d orbitals hold 9.19 electrons, and dxy + dx²−y² − (dxz + dyz)/2 − dz² is −0.01, with z along the axis of Vzz; Pt2's d orbitals hold 9.20 electrons, and dxy + dx²−y² − (dxz + dyz)/2 − dz² is −0.01, with z along the axis of Vzz. These counts move charge from anions to cations, so they compare only between sites with like neighbours, and to about 0.03 electron. A positive imbalance makes Vzz more positive, but uneven p orbitals, which aren't counted, often outweigh it.", "The gradient at Pt1 and Pt2 is what is left of large parts that cancel.", "At Sr1, Sr2, Sr3 and Ca, a coarser mesh of k-points may change the gradient by up to a quarter, or by 0.04 × 10²¹ V/m² where it is small.", "We haven't compared a gradient at Pt1 and Pt2 with measurement, so the known error doesn't cover it."]}, "run_times": {"this_property": ["r²SCAN+rVV10 single point with electric field gradients (20 atoms, 256 k-points): 1.7 min on 16 vCPUs (Intel Xeon).", "r²SCAN+rVV10 single point with electric field gradients on a coarser k-mesh as a check (20 atoms, 108 k-points): 2.7 min on 4 vCPUs (Intel Xeon).", "r²SCAN+rVV10 single point (20 atoms, 108 k-points): 34 s on 16 vCPUs (AMD EPYC).", "Together these used 47 vCPU-minutes."]}}